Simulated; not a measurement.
{"material": "amorphous SiO₂/largely crystalline HfO₂ with an oxide layer of 75% Ca and 25% Sc", "family": "dipole layers between amorphous silica and largely crystalline hafnia", "design": {"dopant": "Ca", "codopant": "Sc", "share": 25}, "added_cations_1e14_per_cm2": {"Ca": 5.44, "Sc": 1.81}, "method": "Learned potentials made this structure. NEP89 quenched the two films, and PET-MAD relaxed them, and then, with every mass set to 25 u, melted the middle of the stack at 5000 K, held it at 3200 K for 4.5 ps, cooled it to 1400 K in 9 ps and then to 100 K, and relaxed it. r²SCAN at 500 eV (PAW, Γ point, dipole correction) then relaxed it for up to 12 steps, towards 0.12 eV/Å. Atoms tagged 0 stayed where the potentials put them, and those tagged 2 moved as one body. The undoped stacks' and crystalline oxides' values were calculated beforehand in the DFT code, with the same PAW files. A threshold shift is the vacuum step of a blank, which is the same stack with a layer of HfO₂, less this stack's.", "check_against_measurements": "This method missed its check: for six elements, differences between mean shifts were 0.32 V off, where 0.25 was allowed and predicting no change gives 0.44. That supports a large change's direction, and not its size. The other quantities are unchecked. No measured shift was compared for Ca. Measured with Sc alone, in other stacks: −0.05 V for a whole film of its oxide, with fixed charge taken out (Adachi et al., ECS Transactions 11(4), 157, 2007).", "limits": "There is no silicon channel, gate metal or fixed charge, and the layer was put at the interface by hand. The potentials have no explicit long-range electrostatics. PET-MAD's energies favour large dipoles more than r²SCAN's do, so it probably exaggerates differences between layers. The slab's free faces can set its gap. The melt's height is fixed by an assumed volume for each oxide, which the added thickness mostly repeats.", "note": "This is one small glass. Its step scatters from glass to glass by 0.6 to 1.2 V, depending on the layer, so only the mean of many is a prediction. A state's shares are as the DFT code divides it among the atoms, and another division would give other shares.", "zero_of_the_shifts": "The blank only adds HfO₂ to HfO₂, which should shift nothing, yet its vacuum step lies 0.26 ± 0.05 V from that of the stack with no layer, for an unknown cause. So the zero of these shifts is unsure by about that much, and those from the blank were mostly more negative than the measured ones.", "threshold_shift_of_all_cells_V": {"mean": -0.64, "standard_error": 0.078, "cells": 128, "mean_from_the_stack_with_no_layer": -0.376}, "r2SCAN": {"vacuum_step_hafnia_less_silica_eV": -0.58, "slab_gap_eV": 4.432, "highest_filled_state_shares": {"O": 0.95, "Si": 0.0, "Hf": 0.04, "Ca": 0.0, "Sc": 0.0}, "lowest_empty_state_shares": {"O": 0.62, "Si": 0.33, "Hf": 0.01, "Ca": 0.03, "Sc": 0.01}, "threshold_shift_V": -1.064, "largest_force_left_eV_per_angstrom": 0.093, "dopants": {"Ca": {"effective_coordination_number": 5.34, "oxygen_bond_angstrom": 2.345, "share_of_its_oxygens_on_Si": 0.47, "share_of_its_oxygens_on_Hf": 0.75}, "Sc": {"effective_coordination_number": 4.38, "oxygen_bond_angstrom": 2.055, "share_of_its_oxygens_on_Si": 0.62, "share_of_its_oxygens_on_Hf": 0.38}}, "Si_O_Si_bridges": 40, "oxygens_on_one_Si": 15, "O_O_bonds": 0}, "structure_from_the_learned_potentials": {"cell_angstrom": [10.5, 10.5, 28.0], "elements": "O Si Si O O Si Si O O Si O O Si O O O O O Si O O O O O O O O O Si O O Si O O O Si Si O O O Si O O O Si O O Si O O Si Si Si O Si O O O O Si O O Si Si Si O Si Si O O O O O O Hf O Hf Hf O O O O Hf Hf O Hf O O O O O O Hf Hf O O Hf Hf O O Hf O O Hf Hf O O O O Hf Hf O O Hf O O Hf O O O O O Hf O O Hf O Hf O Hf O O O O Hf O O O Hf O O O O Hf O Ca Ca Sc O Ca O Sc O O Ca O O O Ca O Ca", "tags": "01110100000101101000111101010101000000001111011110100011100101011101100111221122212122111222121122112212222111121121112212121211122222121122112111111111111111111", "positions_angstrom": [[0.079, 10.281, 7.445], [6.611, 5.978, 12.556], [8.172, 5.68, 10.158], [0.737, 3.403, 9.566], [1.404, 2.57, 7.242], [7.019, 3.409, 8.865], [5.028, 10.358, 6.81], [2.867, 2.865, 5.131], [10.083, 4.404, 7.465], [9.795, 4.608, 5.854], [2.537, 8.238, 8.214], [8.478, 2.955, 9.33], [1.362, 2.436, 5.62], [8.85, 9.127, 11.981], [4.881, 0.419, 10.904], [9.0, 10.304, 5.286], [7.74, 7.24, 10.285], [5.268, 10.115, 8.389], [1.043, 3.939, 8.041], [8.203, 4.44, 5.502], [9.07, 9.138, 9.198], [5.442, 6.031, 11.45], [0.769, 4.223, 13.752], [2.237, 0.275, 15.3], [4.459, 1.349, 6.506], [9.614, 2.877, 11.679], [0.972, 0.906, 5.23], [4.818, 8.234, 9.978], [0.024, 10.211, 5.808], [2.806, 5.672, 13.39], [4.045, 9.175, 6.277], [5.351, 2.061, 11.186], [6.815, 3.069, 7.286], [0.403, 8.743, 5.287], [2.076, 5.134, 7.646], [9.358, 0.05, 8.498], [3.682, 5.298, 7.868], [0.218, 3.483, 5.093], [10.279, 6.094, 5.404], [7.656, 1.917, 5.167], [4.321, 6.852, 10.661], [2.25, 8.306, 14.113], [9.702, 5.474, 10.014], [2.986, 3.552, 15.153], [0.621, 7.326, 6.027], [3.785, 5.786, 9.484], [4.115, 2.681, 11.924], [5.399, 9.732, 9.918], [6.923, 9.68, 10.47], [2.228, 7.192, 5.816], [1.494, 9.318, 15.161], [4.264, 2.882, 5.977], [7.805, 0.562, 6.031], [8.265, 0.832, 7.576], [9.846, 2.598, 10.111], [5.847, 2.686, 9.735], [7.068, 5.024, 9.13], [6.435, 10.212, 6.027], [4.238, 3.925, 7.235], [3.324, 7.231, 13.507], [4.31, 6.599, 7.115], [1.023, 7.484, 10.338], [3.308, 7.849, 6.825], [2.1, 4.741, 14.52], [1.16, 7.713, 8.842], [9.965, 1.017, 9.663], [7.058, 3.302, 5.715], [8.251, 8.732, 10.546], [3.407, 7.479, 11.876], [5.545, 3.432, 5.098], [0.199, 7.421, 7.611], [7.779, 5.1, 11.719], [1.581, 10.433, 18.806], [9.747, 5.225, 17.096], [4.135, 3.606, 21.381], [0.253, 3.608, 22.856], [10.015, 5.449, 14.942], [5.442, 8.886, 18.735], [5.551, 5.36, 20.898], [3.021, 5.355, 21.093], [2.695, 0.104, 22.904], [7.104, 7.406, 13.088], [6.799, 1.854, 22.482], [0.421, 5.374, 18.821], [8.272, 5.356, 21.094], [6.8, 8.854, 22.482], [1.428, 7.157, 18.82], [1.722, 8.878, 16.752], [6.718, 1.971, 12.14], [7.944, 7.104, 22.905], [5.504, 3.608, 22.853], [5.548, 1.858, 20.896], [5.743, 1.759, 18.786], [1.55, 8.853, 22.483], [8.593, 6.95, 15.385], [9.992, 3.581, 19.313], [1.55, 5.354, 22.484], [4.136, 7.106, 21.383], [9.618, 0.142, 19.24], [9.433, 6.938, 19.254], [1.55, 1.855, 22.482], [0.254, 0.108, 22.855], [4.291, 0.138, 19.243], [9.387, 3.605, 21.382], [9.386, 7.107, 21.382], [0.253, 7.11, 22.858], [0.299, 1.859, 20.898], [10.421, 9.414, 14.747], [6.677, 0.068, 18.01], [8.185, 3.348, 16.751], [3.398, 3.521, 17.262], [3.022, 8.854, 21.094], [6.749, 7.541, 18.096], [5.934, 0.223, 15.88], [7.945, 0.104, 22.904], [4.494, 5.212, 16.731], [8.898, 8.283, 13.866], [4.417, 3.401, 19.077], [2.694, 7.102, 22.906], [3.021, 1.857, 21.092], [7.106, 3.133, 18.45], [8.271, 8.856, 21.093], [2.927, 0.179, 17.347], [2.696, 3.604, 22.907], [4.32, 7.274, 19.183], [9.385, 0.106, 21.38], [9.503, 8.638, 17.306], [8.469, 6.928, 17.415], [5.012, 0.451, 14.218], [4.135, 0.106, 21.381], [5.503, 0.11, 22.854], [0.301, 5.36, 20.899], [8.272, 1.856, 21.092], [5.503, 7.109, 22.857], [0.366, 8.817, 18.748], [0.3, 8.859, 20.898], [4.538, 9.354, 16.916], [4.569, 1.63, 16.989], [6.8, 5.354, 22.483], [5.55, 8.858, 20.899], [10.048, 6.695, 13.342], [9.714, 2.073, 17.12], [7.946, 3.604, 22.906], [0.303, 1.742, 18.773], [2.022, 2.04, 17.624], [2.959, 6.91, 17.239], [6.529, 10.209, 12.794], [8.046, 3.331, 12.853], [2.108, 4.702, 18.116], [5.812, 5.331, 18.677], [7.477, 9.683, 14.889], [5.824, 5.856, 15.394], [8.742, 3.886, 14.728], [7.208, 1.821, 15.918], [8.905, 0.09, 16.505], [1.472, 5.769, 15.627], [7.186, 5.248, 16.796], [4.606, 7.21, 14.469], [3.305, 1.754, 13.76], [6.336, 4.882, 13.724], [0.664, 5.569, 11.658]]}, "structure_after_r2SCAN": {"cell_angstrom": [10.5, 10.5, 28.0], "elements": "O Si Si O O Si Si O O Si O O Si O O O O O Si O O O O O O O O O Si O O Si O O O Si Si O O O Si O O O Si O O Si O O Si Si Si O Si O O O O Si O O Si Si Si O Si Si O O O O O O Hf O Hf Hf O O O O Hf Hf O Hf O O O O O O Hf Hf O O Hf Hf O O Hf O O Hf Hf O O O O Hf Hf O O Hf O O Hf O O O O O Hf O O Hf O Hf O Hf O O O O Hf O O O Hf O O O O Hf O Ca Ca Sc O Ca O Sc O O Ca O O O Ca O Ca", "tags": "01110100000101101000111101010101000000001111011110100011100101011101100111221122212122111222121122112212222111121121112212121211122222121122112111111111111111111", "positions_angstrom": [[0.079, 10.281, 7.445], [6.592, 5.784, 12.468], [8.171, 5.61, 10.074], [0.742, 3.387, 9.56], [1.404, 2.57, 7.242], [6.991, 3.356, 8.864], [5.028, 10.358, 6.81], [2.867, 2.865, 5.131], [10.083, 4.404, 7.465], [9.795, 4.608, 5.854], [2.537, 8.238, 8.214], [8.458, 2.906, 9.312], [1.362, 2.436, 5.62], [8.846, 8.937, 11.937], [4.871, 0.288, 10.877], [9.0, 10.304, 5.286], [7.735, 7.167, 10.146], [5.268, 10.115, 8.389], [1.043, 3.939, 8.041], [8.203, 4.44, 5.502], [9.116, 9.117, 9.176], [5.418, 5.812, 11.374], [0.805, 3.865, 13.512], [2.237, -0.187, 15.153], [4.459, 1.349, 6.506], [9.612, 2.83, 11.634], [0.972, 0.906, 5.23], [4.862, 8.119, 9.952], [0.024, 10.211, 5.808], [2.862, 5.31, 13.177], [4.045, 9.175, 6.277], [5.313, 1.928, 11.139], [6.815, 3.069, 7.286], [0.403, 8.743, 5.287], [2.076, 5.134, 7.646], [9.358, 0.05, 8.498], [3.682, 5.298, 7.868], [0.218, 3.483, 5.093], [10.279, 6.094, 5.404], [7.656, 1.917, 5.167], [4.349, 6.738, 10.634], [2.193, 7.854, 14.032], [9.701, 5.418, 9.921], [2.97, 3.09, 14.915], [0.621, 7.326, 6.027], [3.766, 5.719, 9.463], [4.058, 2.512, 11.871], [5.411, 9.628, 9.888], [6.955, 9.602, 10.388], [2.228, 7.192, 5.816], [1.447, 8.89, 15.039], [4.264, 2.882, 5.977], [7.805, 0.562, 6.031], [8.265, 0.832, 7.576], [9.839, 2.579, 10.078], [5.822, 2.603, 9.707], [7.041, 4.969, 9.068], [6.435, 10.212, 6.027], [4.238, 3.925, 7.235], [3.335, 6.87, 13.434], [4.31, 6.599, 7.115], [1.051, 7.399, 10.33], [3.308, 7.849, 6.825], [2.153, 4.329, 14.274], [1.168, 7.686, 8.845], [9.987, 1.001, 9.652], [7.058, 3.302, 5.715], [8.269, 8.63, 10.475], [3.446, 7.317, 11.854], [5.545, 3.432, 5.098], [0.199, 7.421, 7.611], [7.77, 4.978, 11.593], [1.551, 9.918, 18.668], [9.806, 4.783, 16.842], [4.097, 3.019, 21.142], [0.215, 3.022, 22.616], [10.057, 5.02, 14.746], [5.414, 8.316, 18.464], [5.512, 4.774, 20.659], [2.983, 4.769, 20.854], [2.657, -0.482, 22.664], [7.051, 7.236, 12.924], [6.76, 1.268, 22.242], [0.408, 4.828, 18.588], [8.234, 4.769, 20.854], [6.761, 8.267, 22.242], [1.387, 6.61, 18.615], [1.667, 8.413, 16.617], [6.69, 1.826, 12.059], [7.906, 6.517, 22.666], [5.466, 3.022, 22.614], [5.51, 1.272, 20.656], [5.712, 1.218, 18.573], [1.512, 8.266, 22.244], [8.473, 6.428, 15.161], [9.955, 3.031, 19.055], [1.511, 4.768, 22.244], [4.098, 6.519, 21.143], [9.567, -0.423, 18.963], [9.344, 6.357, 19.035], [1.511, 1.268, 22.242], [0.216, -0.478, 22.615], [4.256, -0.451, 19.006], [9.349, 3.019, 21.142], [9.348, 6.52, 21.142], [0.215, 6.523, 22.618], [0.261, 1.273, 20.658], [10.386, 9.001, 14.632], [6.644, -0.502, 17.812], [8.178, 2.777, 16.534], [3.388, 3.014, 17.011], [2.984, 8.268, 20.854], [6.552, 7.013, 17.402], [5.836, -0.304, 15.67], [7.907, -0.482, 22.665], [4.532, 4.696, 16.535], [8.862, 7.905, 13.77], [4.392, 2.85, 18.849], [2.656, 6.516, 22.666], [2.983, 1.27, 20.853], [7.107, 2.532, 18.262], [8.233, 8.269, 20.854], [2.896, -0.318, 17.215], [2.657, 3.018, 22.668], [4.343, 6.693, 18.95], [9.347, -0.48, 21.141], [9.489, 8.056, 17.084], [8.432, 6.378, 17.198], [4.994, 0.024, 13.989], [4.096, -0.48, 21.141], [5.465, -0.477, 22.615], [0.262, 4.773, 20.66], [8.234, 1.27, 20.852], [5.465, 6.522, 22.617], [0.357, 8.284, 18.518], [0.262, 8.272, 20.658], [4.468, 8.838, 16.7], [4.534, 1.111, 16.789], [6.762, 4.768, 22.244], [5.512, 8.272, 20.659], [10.029, 6.338, 13.196], [9.703, 1.509, 16.888], [7.907, 3.018, 22.666], [0.28, 1.204, 18.543], [2.008, 1.537, 17.45], [2.945, 6.385, 17.032], [6.708, 10.096, 12.686], [7.981, 3.203, 12.748], [2.1, 4.19, 17.858], [5.802, 4.711, 18.476], [7.447, 9.242, 14.775], [5.924, 5.604, 15.407], [8.787, 3.442, 14.576], [7.129, 1.315, 15.736], [8.726, -0.457, 16.576], [1.53, 5.336, 15.403], [7.237, 4.638, 16.682], [4.586, 6.811, 14.429], [3.222, 1.263, 13.528], [6.435, 4.684, 13.647], [0.712, 5.34, 11.518]]}, "run_times": ["melt and quench of 2 cells with the learned potential PET-MAD, 64 runs (161 atoms): 2,062 to 7,058 s each on 4 vCPUs (AMD EPYC, Intel Xeon).", "r²SCAN relaxation, 128 runs (161 atoms): 92 to 856 s each on 16 vCPUs (AMD EPYC, Intel Xeon).", "HSE06 single point, 4 runs (161 atoms): 427 to 442 s each on 16 vCPUs (AMD EPYC)."]}